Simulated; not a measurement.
{"formula": "ScAuGe", "space_group": "P6_3mc", "property": "phonon spectrum", "method": {"name": "harmonic phonons by finite displacements in r²SCAN", "program": "The DFT code for the forces and phonopy 4.13 for the interpolation, with our own scripts for the force constants and sums", "known_error": "In our tests on crystals that r²SCAN makes metals without moments, the entropy at 298 K was typically 2% from the measured one and at worst 13% too low (13 crystals), the highest optical frequency at Γ, without any longitudinal shift, typically 4% and at worst 14% (14), and the zone's boundary wasn't tested."}, "notes": ["The force constants are from frozen waves at 8 distinct wavevectors, on a superlattice that is at least 13 Å across.", "The electrons are smeared by 0.15 eV, which weakens any anomaly that comes from the Fermi surface.", "The sums over the modes are given whether or not the crystal survives to each temperature, and leave out anharmonicity, thermal expansion and the electrons' part.", "The k-points can move a metal's low modes far: in our tests a denser mesh raised one by half in one metal, and made a large imaginary one real in another.", "An instability that the Fermi surface causes between the calculated wavevectors could be missed, as could a weak one to a uniform strain.", "The Debye temperature is that of a Debye spectrum with the same mean frequency, and can lie far from the usual one, which rests on the sound waves.", "The dispersion's lines are in the reciprocal axes of the conventional cell, and run from Γ up to the wave that doubles the primitive cell. A point with * is interpolated, which is least sure for the lowest branches, and can make a real mode imaginary.", "The values leave out spin–orbit coupling."], "caution": "Some of these results are doubtful; see the notes after them.", "values": {"has_imaginary_modes": false, "highest_frequency_cm-1": 255, "optical_frequencies_at_gamma_cm-1": [71, 71, 81, 116, 158, 158, 163, 165, 165, 174, 218, 218, 218, 218, 255], "frequencies_at_zone_boundary_cm-1": {"M": [46, 59, 63, 66, 86, 91, 131, 142, 146, 150, 177, 177, 202, 213, 221, 230, 239, 246], "A": [52, 52, 52, 52, 69, 69, 152, 152, 161, 161, 161, 161, 205, 205, 218, 218, 218, 218], "L": [59, 59, 60, 60, 89, 89, 142, 142, 162, 162, 165, 165, 211, 211, 229, 229, 235, 235]}, "dispersion_cm-1": {"(ζ, 0, 0)": {"ζ = 0": [0, 0, 0, 71, 71, 81, 116, 158, 158, 163, 165, 165, 174, 217, 217, 218, 218, 255], "ζ = 1/8*": [21, 26, 48, 70, 74, 80, 117, 149, 154, 155, 169, 176, 182, 214, 215, 224, 225, 248], "ζ = 1/4": [37, 46, 69, 70, 80, 84, 123, 144, 146, 152, 173, 186, 190, 213, 214, 231, 234, 237], "ζ = 3/8*": [45, 56, 65, 67, 84, 91, 130, 140, 146, 151, 176, 181, 198, 214, 218, 230, 237, 244], "ζ = 1/2": [46, 59, 63, 66, 86, 91, 131, 142, 146, 150, 177, 177, 202, 213, 221, 230, 239, 246]}, "(ζ, ζ, 0)": {"ζ = 0": [0, 0, 0, 71, 71, 81, 116, 158, 158, 163, 165, 165, 174, 217, 217, 218, 218, 255], "ζ = 1/6*": [47, 49, 67, 72, 80, 85, 126, 140, 146, 162, 165, 188, 193, 213, 214, 231, 236, 238], "ζ = 1/4": [59, 62, 64, 72, 81, 89, 136, 138, 146, 158, 169, 181, 208, 213, 216, 233, 239, 242], "ζ = 1/3*": [63, 63, 63, 82, 83, 83, 139, 139, 145, 164, 164, 176, 215, 216, 216, 236, 240, 240], "ζ = 1/2": [46, 59, 63, 66, 86, 91, 131, 142, 146, 150, 177, 177, 202, 213, 221, 230, 239, 246]}, "(0, 0, ζ)": {"ζ = 0": [0, 0, 0, 71, 71, 81, 116, 158, 158, 163, 165, 165, 174, 217, 217, 218, 218, 255], "ζ = 1/8*": [15, 15, 24, 69, 69, 81, 120, 158, 158, 164, 164, 165, 172, 218, 218, 218, 218, 251], "ζ = 1/4*": [29, 29, 44, 66, 66, 79, 130, 159, 159, 164, 164, 167, 172, 218, 218, 218, 218, 241], "ζ = 3/8*": [42, 42, 59, 60, 60, 75, 142, 160, 160, 160, 162, 162, 186, 218, 218, 218, 218, 225], "ζ = 1/2": [52, 52, 52, 52, 69, 69, 152, 152, 161, 161, 161, 161, 205, 205, 218, 218, 218, 218]}}, "density_of_states": {"bin_width_cm-1": 20, "percent_of_modes": [0, 1, 9, 13, 9, 0, 7, 13, 12, 4, 12, 17, 2]}, "mean_frequency_cm-1": 148, "mean_frequency_by_element_cm-1": {"Sc": 188, "Au": 85, "Ge": 172}, "debye_temperature_of_the_mean_frequency_K": 285, "widest_gap_cm-1": 25, "branch_groups": [{"branches": 6, "range_cm-1": [0, 91], "kinetic_energy_percent": {"Au": 85, "Ge": 10}}, {"branches": 12, "range_cm-1": [116, 255], "kinetic_energy_percent": {"Sc": 47, "Ge": 45}}], "zero_point_energy_meV_per_atom": 27.6, "vibrational_free_energy_meV_per_atom": {"50 K": 27, "100 K": 22, "200 K": 0, "298 K": -33, "600 K": -178, "1000 K": -431}, "vibrational_entropy_J_per_K_mol_atoms": {"50 K": 4.9, "100 K": 13.8, "200 K": 27.7, "298 K": 37.0, "600 K": 54.0, "1000 K": 66.6}, "isochoric_heat_capacity_J_per_K_mol_atoms": {"50 K": 8.7, "100 K": 17.0, "200 K": 22.4, "298 K": 23.7, "600 K": 24.6, "1000 K": 24.8}, "isochoric_specific_heat_at_298_K_J_per_g_K": 0.226, "mean_on_site_force_constant_N_per_m": {"Sc": 99, "Au": 107, "Ge": 137}, "rms_displacement_along_one_axis_at_298_K_Å": {"Sc": 0.087, "Au": 0.091, "Ge": 0.081}, "rms_displacement_along_one_axis_at_0_K_Å": {"Sc": 0.047, "Au": 0.035, "Ge": 0.04}, "rms_displacement_by_axis_at_298_K_Å": {"Sc": {"c": 0.086, "perpendicular to c": 0.087}, "Au": {"c": 0.099, "perpendicular to c": 0.087}, "Ge": {"c": 0.082, "perpendicular to c": 0.08}}}, "structure": {"cell": {"a": 4.324, "c": 6.914}, "sites": [["Sc", "2a", 0, 0, 0], ["Au", "2b", "1/3", "2/3", 0.1949], ["Ge", "2b", "1/3", "2/3", 0.7979]], "relaxed_in": "r²SCAN", "starting_structure": "a measured one from the Crystallography Open Database"}, "ground_state": {"method": "r²SCAN", "program": "dft", "energy_above_hull_meV_per_atom": 0, "magnetic_order": "none"}, "notes_on_the_results": {"notes": ["The zone's boundary is listed only where a wave doubles the cell. The softest mode there has 72% of its kinetic energy on Au and 18% on Ge, and moves the atoms mostly perpendicular to c. Au moves furthest.", "It's calculated as a metal, without LO–TO splitting, so if the real crystal has a gap, the top of each band of modes may be too low."]}, "run_times": {"this_property": ["r²SCAN single point (6 atoms, 1,152 k-points): 16 s on 4 vCPUs (AMD EPYC).", "r²SCAN single point, 43 runs: from 18 s (6 atoms, 1,152 k-points) to 2.2 min (24 atoms, 288 k-points) on 16 vCPUs (AMD EPYC), summing to 58 min.", "phonopy, phonon spectrum and thermal properties from given force constants (6 atoms): 2 s on 4 vCPUs (AMD EPYC).", "phonopy, phonon density of states from given force constants (6 atoms): 2 s on 4 vCPUs (AMD EPYC).", "phonopy, phonon dispersion from given force constants (6 atoms): 2 s on 4 vCPUs (AMD EPYC).", "Together these used 15 vCPU-hours."]}}